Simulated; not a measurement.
{"formula": "Ba3SrO4", "space_group": "Cmmm", "property": "point defect", "of": {"defect": "interstitial Ba"}, "method": {"name": "DD-RSH-CAM supercell at one k-point, with the atoms held where r²SCAN left them after a search in PBEsol, and corrected for its size", "program": "VASP 6.6.1, with our DFT code for the band gap and the permittivities, and pydefect 0.10.1 for the correction"}, "notes": ["Charges from +2 to 0 were calculated, in a supercell of 48 atoms whose images lie 10.2 Å apart. There, at one mean-value k-point, away from Γ, VASP relaxed seven defect structures with PBEsol, and then, with r²SCAN, the best at each charge that the defect held. A relaxation stops, often at its first step in the second functional, once it is predicted to gain under 4 meV more in the first or 8 meV in the second, and that gain is counted. One that runs out of steps may have up to 50 meV left. The size correction (after Kumagai and Oba) uses a static permittivity of 49 to 64 by axis.", "VASP then ran DD-RSH-CAM on four of the defect's structures and on the perfect cell, with the atoms held. Those are the states that were stable in r²SCAN or might become so, and the hybrid hasn't tested any other charge. The valence-band top is the perfect cell's highest level, moved by r²SCAN's step from its k-point to the true top, and the gap of 4.7 eV is DD-RSH-CAM's by our DFT code. DD-RSH-CAM's share of exact exchange falls from 100% at short range to 26% at long range, which is the inverse of the crystal's electronic permittivity, and is half way between at 0.4 Å.", "Only its likeliest places were calculated, so a lower one may have been missed. Only the nearest neighbours are listed, so longer bonds may be left out.", "The remaining notes are on the crystal's structure and ground state.", "The gap in r²SCAN is typically 20 to 30% too narrow, by our tests."], "caution": "Some of these results are doubtful; see the notes after them.", "structure": {"cell": {"a": 7.719, "b": 10.903, "c": 3.853}, "sites": [["Ba", "2a", 0, 0, 0], ["Ba", "4f", 0.25, 0.25, 0.5], ["Sr", "2b", 0.5, 0, 0], ["O", "4h", 0.2595, 0, 0.5], ["O", "4i", 0, 0.2559, 0]], "relaxed_in": "r²SCAN", "starting_structure": "a calculated one from the Alexandria database"}, "values": {"host_band_gap_eV": 4.72, "stable_charges": [2, 1, 0], "further_charges_may_be_stable": true, "transition_levels": [{"charges": "+2/+1", "above_valence_band_eV": 4.72, "below_conduction_band_eV": 0.0, "kind": "shallow donor"}, {"charges": "+1/0", "above_valence_band_eV": 4.72, "below_conduction_band_eV": 0.0, "kind": "shallow donor"}]}, "ground_state": {"method": "r²SCAN", "program": "our DFT code", "energy_above_hull_meV_per_atom": 24, "magnetic_order": "none"}, "notes_on_the_results": {"notes": ["As the Fermi level rises through the gap, the defect's charge goes from +2 to +1, then 0. (+2/+1) is shallow: no deeper state of its electron was found, and a hydrogen-like model with a calculated band mass of 0.5 free-electron masses binds it by under 0.01 eV. (+1/0) is shallow: no deeper state of its electron was found, and a hydrogen-like model with a calculated band mass of 0.5 free-electron masses binds it by under 0.01 eV. No negative state was found to be stable in the gap.", "Counting from the valence-band top, the study from r²SCAN's energies, in HSE06's gap of 3.4 eV, has (+2/+1) shallow, under 0.01 eV from the conduction-band bottom by a hydrogen-like model; (+1/0) shallow, under 0.01 eV from the conduction-band bottom by a hydrogen-like model.", "At a charge of +2, it has 4 O at 2.44 Å, and 2 Sr atoms have moved 0.8 Å away from it.", "No run was made at a negative charge, since the search stops where PBEsol shows no level of the defect's own for more electrons, so such a state isn't ruled out.", "These further numbers aren't settled. Another state at a charge of +1 isn't counted, since some of the charge is in a band. If it is counted, then by DD-RSH-CAM's own states, at +2, +1 and 0, (+2/+1) lies 0.33 eV below the conduction-band bottom. The energy of so spread an electron depends on the cell. At its one k-point, the perfect crystal's lowest empty level lies 0.38 eV above the conduction-band bottom, and the electron gains up to 0.47 eV by exchange with itself.", "A shallow level's depth isn't the hybrid's own, since the model takes its mass and permittivity from the study in r²SCAN. In our tests on nine oxides of Zn, Cd or main-group metals, DD-RSH-CAM's gap was always wider than the measured one, by 0.7 eV on average. So this gap may be too wide, and levels may lie nearer one edge or both than is given."], "on_the_method": {"known_error": "This sort of defect wasn't checked systematically, but donors' levels deeper than 0.1 eV were 0.4 eV from measured ones on average, and anion vacancies' 0.2 eV."}}, "run_times": {"this_property": ["Our DFT code, r²SCAN DFPT permittivity and Born charges with their ground state (8 atoms, 96 k-points, further k-points of its own for the field's response): 14 s on 16 vCPUs (AMD EPYC).", "Our DFT code, RPA@r²SCAN dielectric matrix at one q-point with its ground state (8 atoms, 2 k-points, 676 empty bands, 150 eV screening cutoff): 8 s on 16 vCPUs (AMD EPYC).", "Our DFT code, DD-RSH-CAM single point (8 atoms, 54 k-points): 26 s on 16 vCPUs (AMD EPYC).", "Our DFT code, DD-RSH-CAM's screened stand-in single point with band energies (8 atoms, 54 k-points, bands at 1 k-point): 34 s on 16 vCPUs (AMD EPYC).", "Our DFT code, r²SCAN single point (8 atoms, 54 k-points): 5 s on 4 vCPUs (AMD EPYC).", "Our DFT code, HSE06 single point with band energies (8 atoms, 54 k-points, bands at 1 k-point): 27 s on 16 vCPUs (AMD EPYC).", "Our DFT code, r²SCAN single point with band energies (8 atoms, 128 k-points, bands at 4 k-points): 7 s on 4 vCPUs (AMD EPYC).", "Our DFT code, r²SCAN DFPT Γ-point phonons, permittivity and Born charges with their ground state (8 atoms, 96 k-points, further k-points of its own for the field's response): 20 s on 16 vCPUs (AMD EPYC).", "pydefect, finite-size charge corrections, 10 runs: 2 s each on 4 vCPUs (AMD EPYC), summing to 20 s.", "Its runs, timed or not, include those on the perfect crystal, and the semilocal search for the defect's structures."]}}